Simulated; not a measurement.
{"formula": "Nb4AlC2As", "space_group": "P-6m2", "property": "plasma frequency and Fermi velocity", "method": {"name": "r²SCAN", "program": "The DFT code and BoltzTraP2 26.3.1", "known_error": "In our tests on 28 metals, its plasma frequencies missed the measured ones by 13% in the median and were mostly too high, most of all in the magnets Fe and FeSn, at 1.7 and 2.6 times the measured."}, "notes": ["BoltzTraP2 interpolated the bands from 132 irreducible k-points. The sums over the Fermi surface are at 300 K, without spin–orbit coupling. The plasma frequency is Drude's, unscreened. All electrons are taken to have one mean free path λ, which isn't calculated. Correlations that make electrons heavier are left out."], "values": {"plasma_frequency_eV": 4.22, "rms_fermi_velocity_1e5_m_per_s": 5.16, "resistivity_times_mean_free_path_1e-16_ohm_m2": 15.4, "lowest_plasma_frequency_eV": 2.15, "highest_plasma_frequency_eV": 4.93, "resistivity_times_mean_free_path_along_best_axis_1e-16_ohm_m2": 11.3, "resistivity_times_mean_free_path_along_worst_axis_1e-16_ohm_m2": 57.0}, "structure": {"cell": {"a": 3.23, "c": 12.856}, "sites": [["Nb", "2g", 0, 0, 0.3535], ["Nb", "2h", "1/3", "2/3", 0.17], ["Al", "1a", 0, 0, 0], ["C", "2i", "2/3", "1/3", 0.2598], ["As", "1d", "1/3", "2/3", 0.5]], "relaxed_in": "r²SCAN", "starting_structure": "a calculated one from the Open Quantum Materials Database"}, "ground_state": {"method": "r²SCAN", "program": "dft", "energy_above_hull_meV_per_atom": 35, "magnetic_order": "none"}, "notes_on_the_results": {"notes": ["The plasma frequency is 4.93 eV in the ab plane and 2.15 along c, with a root mean square of 4.22. On their own k-mesh, these sums have 0.37 states per eV and atom at the Fermi level.", "The resistivity times λ is 11.3 × 10⁻¹⁶ Ω m² in the ab plane and 57.0 along c, with a harmonic mean of 15.4."]}, "run_times": {"this_property": ["r²SCAN single point with band energies, 2 runs (8 atoms, 432 k-points): 15 s (bands at 72 k-points) and 18 s (bands at 132 k-points) on 4 vCPUs (AMD EPYC).", "r²SCAN single point with band energies (8 atoms, 432 k-points, bands at 320 k-points): 12 s on 16 vCPUs (AMD EPYC).", "BoltzTraP2, band interpolation and Boltzmann transport, 2 runs (8 atoms, 4 bands): 7 s (72 irreducible k-points) and 7 s (132 irreducible k-points) on 4 vCPUs (AMD EPYC).", "Together these used 6.3 vCPU-minutes."]}}